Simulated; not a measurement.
{"formula": "CoMnS2", "space_group": "P-4m2", "property": "magnetic ground state among collinear orders", "method": {"name": "r²SCAN+rVV10", "program": "dft", "known_error": "On metals of V to Ni other than oxides and halides in our tests, it told rightly whether a magnet has a net moment or is an antiferromagnet in 82 of 96, made strong magnets' net moments 14% too large on average, and gave moments to 13 of 22 that have no magnetic order. Its competing phases and elements may have used one too. Put on one zero, their energies agreed within 0.13 meV per atom in nine of ten, but about one magnetic run in fifty ended in another state."}, "notes": ["The moments are spins alone, and a site's is that within a sphere whose radius is about 0.4 of its atom's shortest bond.", "The polarisation is averaged over about 0.1 eV.", "Without a U, r²SCAN+rVV10 can turn an insulating sulfide or selenide with moments into a metal, as r²SCAN did GaV₄S₈ in our tests, though most such metals had no gap in HSE06 either.", "r²SCAN+rVV10 can give a metal moments that are too large, or that the real one lacks, and can choose the wrong order."], "caution": "Some of these results are doubtful; see the notes after them.", "structure": {"cell": {"a": 3.972, "c": 4.786}, "sites": [["Co", "1a", 0, 0, 0], ["Mn", "1b", 0.5, 0.5, 0], ["S", "2g", 0, 0.5, 0.2565]], "relaxed_in": "r²SCAN+rVV10", "starting_structure": "a calculated one from the Alexandria database"}, "values": {"magnetic_order": "ferrimagnetic", "kind_of_order_is_decided_in_this_method": true, "net_moment_μB_per_formula_unit": 2.0, "magnetisation_T": 0.31, "site_moments_μB": {"Co": -2.04, "Mn": 3.83, "S": -0.04}, "spin_polarisation_at_fermi_level_percent": 100, "whole_band_gap_of_the_insulating_spin_eV": 1.51, "list_of_orders": [{"order": "the ground state's order (spins opposed in all of the Co–Mn pairs at 2.81 Å, none of the Co–Co pairs at 3.97 Å and none at 4.79 Å)", "energy_meV_per_magnetic_atom": 0}, {"order": "spins opposed in all of the Co–Mn pairs at 2.81 Å, none of the Co–Co pairs at 3.97 Å and all at 4.79 Å", "energy_meV_per_magnetic_atom": 3.6}, {"order": "spins opposed in half of the Co–Mn pairs at 2.81 Å, all of the Co–Co pairs at 3.97 Å and all at 4.79 Å", "energy_meV_per_magnetic_atom": 45}]}, "ground_state": {"method": "r²SCAN+rVV10", "program": "dft", "energy_above_hull_meV_per_atom": 160}, "notes_on_the_results": {"notes": ["By their coarse meshes of k-points, the list's energies can be several meV off.", "The crystal's relaxation moved far from the starting structure.", "Learned potentials relaxed some other structures of this formula and put them higher, and DFT didn't calculate them, so one may still be lower.", "Spins are opposed in all of the Co–Mn pairs at 2.81 Å and in none of the Co–Co pairs at 3.97 Å.", "This is the lowest state found from 15 collinear starts. The list's distances and energies, per Co or Mn atom, are from rougher runs with fewer k-points, on the structure relaxed from parallel spins. Some spins of a parallel start turned over by themselves, so there is no relaxed parallel state to compare with. The list leaves out further states, from +50 up.", "It is a half-metal, with its gap in the minority spin."]}}